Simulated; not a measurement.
{"formula": "Sc2PtGa8", "space_group": "P4/mmm", "property": "relaxed structure and formation energy", "method": {"name": "r²SCAN", "program": "dft", "known_error": "On alloys and other crystals with few anions or none in our tests, it missed measured formation enthalpies by 0.05 eV per atom and volumes by 1.5% on average. Its competing phases and elements may have used any of our builds. Put on one zero, their energies agreed within 0.13 meV per atom in nine of ten, but about one magnetic run in fifty ended in another state."}, "notes": ["A learned potential took the relaxation's first steps, and DFT finished it. No distortion of lower symmetry was looked for, except any that an order of spins or orbitals brings, so the crystal may be unstable against one.", "The values with spin–orbit coupling rest on a further run, with no atom moved. All the others leave it out.", "The hull is built from a list of measured and predicted phases of these elements, in the same method. Most of those were relaxed by a learned potential and then loosely by DFT, which in a few left the potential's cell as it was.", "In our tests the cohesive energies of 22 transition metals missed by 0.4 eV per atom on average, and a compound carries its elements' errors in proportion.", "The states at the Fermi level are averaged over about 0.1 eV.", "A label such as Ga1 counts that element's sites, in the structure's order.", "The formation energy is relative to hcp Sc (ferromagnetic in r²SCAN, unlike the real metal; the moments lower that metal by about 40 meV per Sc atom), fcc Pt and α-Ga.", "Our list of phases has no other structure of this formula, so none was compared."], "values": {"formation_energy_eV_per_atom": -0.537, "energy_above_hull_meV_per_atom": 18, "cohesive_energy_eV_per_atom": 3.85, "band_gap_eV": 0.0, "states_at_fermi_level_per_eV_per_atom": 0.32, "unenhanced_sommerfeld_coefficient_mJ_per_K2_per_mol_of_atoms": 0.75, "density_g_per_cm3": 7.42, "volume_Å3_per_atom": 17.15, "magnetic_order": "none", "formation_energy_with_spin_orbit_eV_per_atom": -0.535, "band_gap_with_spin_orbit_eV": 0.0, "states_at_fermi_level_with_spin_orbit_per_eV_per_atom": 0.32, "dimensions_of_bonding": 3, "is_polar": false, "nearest_neighbours_Å": {"Pt–Ga": 2.54, "Ga–Ga": 2.82, "Sc–Ga": 2.86}, "neighbours": {"Sc": "12 Ga (4 at 2.86, 4 at 2.88 and 4 at 2.97 Å)", "Pt": "8 Ga at 2.54 Å [cube]", "Ga1": "4 Sc at 2.88 Å and 8 Ga (4 at 2.93 and 4 at 2.97 Å) [cuboctahedron]", "Ga2": "8 Ga (4 at 2.82 and 4 at 2.93 Å) and 4 Sc at 2.97 Å [cuboctahedron]", "Ga3": "2 Pt at 2.54 Å (111° apart), 7 Ga (2 at 2.82, 1 at 2.86 and 4 at 2.97 Å) and 2 Sc at 2.86 Å"}, "shortest_distances_of_other_pairs_Å": {"Sc–Pt": 3.38, "Sc–Sc": 3.94}, "lowest_mixture_of_other_formulas": [{"formula": "ScGa3", "space_group": "Pm-3m", "share_of_atoms": 0.545, "formation_energy_eV_per_atom": -0.513, "structure_is_from": "the Materials Project"}, {"formula": "ScPt2Ga7", "space_group": "I4/mmm", "share_of_atoms": 0.455, "formation_energy_eV_per_atom": -0.607, "structure_is_by_analogy": true}], "energy_above_that_mixture_meV_per_atom": 18}, "structure": {"cell": {"a": 4.199, "c": 10.705}, "sites": [["Sc", "2g", 0, 0, 0.3158], ["Pt", "1a", 0, 0, 0], ["Ga", "2e", 0, 0.5, 0.5], ["Ga", "2h", 0.5, 0.5, 0.309], ["Ga", "4i", 0, 0.5, 0.1338]], "relaxed_in": "r²SCAN", "before_relaxation": {"source": "a calculated one from the Alexandria database", "space_group": "P4/mmm", "cell": {"a": 4.224, "c": 10.878}, "sites": [["Sc", "2g", 0, 0, 0.3149], ["Pt", "1a", 0, 0, 0], ["Ga", "2e", 0, 0.5, 0.5], ["Ga", "2h", 0.5, 0.5, 0.3098], ["Ga", "4i", 0, 0.5, 0.1342]]}}, "notes_on_the_results": {"notes": ["The relaxed crystal is itself among the listed phases, one from Alexandria.", "No lower state came from starting with parallel or opposed spins."]}, "run_times": {"relaxation_and_ground_state": ["The learned potential PET-MAD, first guess at the structure, which DFT may not use (11 atoms): 12 s on 4 vCPUs (AMD EPYC).", "r²SCAN single point, 8 runs (11 atoms): from 9 s (196 k-points, light settings) to 20 s (196 k-points, spin-polarised, light settings) on 4 vCPUs (AMD EPYC), summing to 1.8 min.", "r²SCAN single point, 4 runs (22 atoms, spin-polarised, light settings): from 12 s (108 k-points) to 13 s (98 k-points) on 16 vCPUs (AMD EPYC), summing to 51 s.", "r²SCAN relaxation (11 atoms, 196 k-points, 5 steps): 8 s on 16 vCPUs (AMD EPYC).", "r²SCAN single point with band energies (11 atoms, 256 k-points, bands at 126 k-points): 13 s on 16 vCPUs (AMD EPYC).", "r²SCAN single point with density of states (11 atoms, 147 k-points, 1,176-point k-mesh for the density of states): 9 s on 16 vCPUs (AMD EPYC).", "r²SCAN+SOC single point with density of states (11 atoms, 147 k-points, 1,176-point k-mesh for the density of states): 26 s on 16 vCPUs (AMD EPYC).", "Together these used 36 vCPU-minutes."]}}